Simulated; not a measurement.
{"series": "A molecule breaks one of a surface atom's bonds (the etchant: HI; the proton's relay: none; the surface: Ge(100)-(2×1), with one H on each dimer atom; the site: 1; the atom's end groups: I; the atom's bonds to the solid: 3; the kind of bond: one to the solid)", "what_changes": "the bond", "about": "These values are gathered from the members' own records, and the series may have further members that aren't given here. A pair of members is compared in the methods that have both. The methods disagree on it if two put it in opposite orders, each by more than any stated margin, and it's otherwise too close to tell if one is within that margin. Signs are counted likewise. A percentage is null where the mean size is within the margin. Agreement between methods doesn't show that they're right.", "quantities": [{"quantity": "the adsorption energy, in eV", "methods_and_checks": [{"for": ["to *Ge (a back bond)"], "about": "Plane-wave PAW DFT on slabs in VASP 6.6.1, with no zero-point terms. A learned potential proposed the structures, r²SCAN+rVV10 converged them, and any other method is a single point on those. Where 17 saddles from the same search were set against experiments, mostly for small molecules on silicon and metals, r²SCAN+rVV10's energy from the gas was off by 0.38 eV on average (70% of their mean size), and too low in 16. Against seven measured activation energies of eliminations from silanes, halodisilanes and germanes in the gas, r²SCAN+rVV10 with zero-point terms was off by 0.18 eV on average (8%), and missed our mark on the changes between like reactions (0.28 eV off, or about 100% of their mean size). On those molecules ωB97M-V (7%) and CCSD(T) (5%) met our marks. The highest step of one atom's removal didn't predict the measured activation energies of eight whole etches of Si and SiO₂, and missed our mark. Three of those, all by halogens or their atoms, had a stage for which no path to a stable product was found, and the other five were off by 0.8 eV on average (about 80%). These checks, and any counts of repeated searches, are from calculations in our DFT code, another code. The quickest 26 of 28 steps that were searched afresh in both codes had the same sort of outcome, though in one a search found only a part of the path. Their r²SCAN+rVV10 barriers and other energies differed by a mean 0.018 eV (under 2%), and by at most 0.05 eV but for two reaction energies (0.13 and 0.28 eV), whose searches probably found different products. The other 2 weren't compared. RPBE has no dispersion term, so can put a state that dispersion binds, as it does a large adsorbed molecule, far too high. The methods' agreement is therefore also counted without it. A value “on a cluster” is a hybrid's on the slab, corrected to the named method on a cluster that is cut from it, and so isn't independent of that hybrid's."}, {"for": ["to *GeH (a dimer bond)"], "about": "Plane-wave PAW DFT on slabs in VASP 6.6.1, with no zero-point terms. A learned potential proposed the structures, r²SCAN+rVV10 converged them, and any other method is a single point on those. Where 17 saddles from the same search were set against experiments, mostly for small molecules on silicon and metals, r²SCAN+rVV10's energy from the gas was off by 0.38 eV on average (70% of their mean size), and too low in 16. Against seven measured activation energies of eliminations from silanes, halodisilanes and germanes in the gas, r²SCAN+rVV10 with zero-point terms was off by 0.18 eV on average (8%), and missed our mark on the changes between like reactions (0.28 eV off, or about 100% of their mean size). On those molecules ωB97M-V (7%) and CCSD(T) (5%) met our marks. The highest step of one atom's removal didn't predict the measured activation energies of eight whole etches of Si and SiO₂, and missed our mark. Three of those, all by halogens or their atoms, had a stage for which no path to a stable product was found, and the other five were off by 0.8 eV on average (about 80%). These checks, and any counts of repeated searches, are from calculations in our DFT code, another code. The quickest 26 of 28 steps that were searched afresh in both codes had the same sort of outcome, though in one a search found only a part of the path. Their r²SCAN+rVV10 barriers and other energies differed by a mean 0.018 eV (under 2%), and by at most 0.05 eV but for two reaction energies (0.13 and 0.28 eV), whose searches probably found different products. The other 2 weren't compared. RPBE has no dispersion term, so can put a state that dispersion binds, as it does a large adsorbed molecule, far too high. The methods' agreement is therefore also counted without it."}], "members": [{"member": "to *Ge (a back bond)", "r²SCAN+rVV10": -0.2, "HSE06-D3(BJ)": -0.3, "rev-vdW-DF2": -0.24, "RPBE": 0.0, "ωB97M-V on a cluster": -0.23}, {"member": "to *GeH (a dimer bond)", "r²SCAN+rVV10": -0.22, "HSE06-D3(BJ)": -0.32, "rev-vdW-DF2": -0.24, "RPBE": 0.04}], "agreement": {"margin": 0.03, "all methods but RPBE and ωB97M-V on a cluster": {"on_each_member's_sign": {"agree": 2, "disagree": 0}, "on_each_pair's_order": {"agree": 0, "disagree": 0, "too_close_to_tell": 1}}, "all methods": {"on_each_member's_sign": {"agree": 0, "disagree": 1, "too_close_to_tell": 1}, "on_each_pair's_order": {"agree": 0, "disagree": 0, "too_close_to_tell": 1}}, "HSE06-D3(BJ) against r²SCAN+rVV10": {"on_each_member's_sign": {"agree": 2, "disagree": 0}, "on_each_pair's_order": {"agree": 0, "disagree": 0, "too_close_to_tell": 1}, "mean_difference": -0.1, "mean_absolute_difference_as_percent_of_the_mean_size": 47.6, "mean_absolute_difference_in_changes_between_members_as_percent_of_their_mean_size": null}, "rev-vdW-DF2 against r²SCAN+rVV10": {"on_each_member's_sign": {"agree": 2, "disagree": 0}, "on_each_pair's_order": {"agree": 0, "disagree": 0, "too_close_to_tell": 1}, "mean_difference": -0.03, "mean_absolute_difference_as_percent_of_the_mean_size": 14.3, "mean_absolute_difference_in_changes_between_members_as_percent_of_their_mean_size": null}, "RPBE against r²SCAN+rVV10": {"on_each_member's_sign": {"agree": 0, "disagree": 1, "too_close_to_tell": 1}, "on_each_pair's_order": {"agree": 0, "disagree": 0, "too_close_to_tell": 1}, "mean_difference": 0.23, "mean_absolute_difference_as_percent_of_the_mean_size": 109.5, "mean_absolute_difference_in_changes_between_members_as_percent_of_their_mean_size": null}}}, {"quantity": "the reaction energy, in eV", "methods_and_checks": [{"for": ["to *Ge (a back bond)"], "about": "Plane-wave PAW DFT on slabs in VASP 6.6.1, with no zero-point terms. A learned potential proposed the structures, r²SCAN+rVV10 converged them, and any other method is a single point on those. Where 17 saddles from the same search were set against experiments, mostly for small molecules on silicon and metals, r²SCAN+rVV10's energy from the gas was off by 0.38 eV on average (70% of their mean size), and too low in 16. Against seven measured activation energies of eliminations from silanes, halodisilanes and germanes in the gas, r²SCAN+rVV10 with zero-point terms was off by 0.18 eV on average (8%), and missed our mark on the changes between like reactions (0.28 eV off, or about 100% of their mean size). On those molecules ωB97M-V (7%) and CCSD(T) (5%) met our marks. The highest step of one atom's removal didn't predict the measured activation energies of eight whole etches of Si and SiO₂, and missed our mark. Three of those, all by halogens or their atoms, had a stage for which no path to a stable product was found, and the other five were off by 0.8 eV on average (about 80%). These checks, and any counts of repeated searches, are from calculations in our DFT code, another code. The quickest 26 of 28 steps that were searched afresh in both codes had the same sort of outcome, though in one a search found only a part of the path. Their r²SCAN+rVV10 barriers and other energies differed by a mean 0.018 eV (under 2%), and by at most 0.05 eV but for two reaction energies (0.13 and 0.28 eV), whose searches probably found different products. The other 2 weren't compared. RPBE has no dispersion term, so can put a state that dispersion binds, as it does a large adsorbed molecule, far too high. The methods' agreement is therefore also counted without it. A value “on a cluster” is a hybrid's on the slab, corrected to the named method on a cluster that is cut from it, and so isn't independent of that hybrid's."}, {"for": ["to *GeH (a dimer bond)"], "about": "Plane-wave PAW DFT on slabs in VASP 6.6.1, with no zero-point terms. A learned potential proposed the structures, r²SCAN+rVV10 converged them, and any other method is a single point on those. Where 17 saddles from the same search were set against experiments, mostly for small molecules on silicon and metals, r²SCAN+rVV10's energy from the gas was off by 0.38 eV on average (70% of their mean size), and too low in 16. Against seven measured activation energies of eliminations from silanes, halodisilanes and germanes in the gas, r²SCAN+rVV10 with zero-point terms was off by 0.18 eV on average (8%), and missed our mark on the changes between like reactions (0.28 eV off, or about 100% of their mean size). On those molecules ωB97M-V (7%) and CCSD(T) (5%) met our marks. The highest step of one atom's removal didn't predict the measured activation energies of eight whole etches of Si and SiO₂, and missed our mark. Three of those, all by halogens or their atoms, had a stage for which no path to a stable product was found, and the other five were off by 0.8 eV on average (about 80%). These checks, and any counts of repeated searches, are from calculations in our DFT code, another code. The quickest 26 of 28 steps that were searched afresh in both codes had the same sort of outcome, though in one a search found only a part of the path. Their r²SCAN+rVV10 barriers and other energies differed by a mean 0.018 eV (under 2%), and by at most 0.05 eV but for two reaction energies (0.13 and 0.28 eV), whose searches probably found different products. The other 2 weren't compared. RPBE has no dispersion term, so can put a state that dispersion binds, as it does a large adsorbed molecule, far too high. The methods' agreement is therefore also counted without it."}], "members": [{"member": "to *Ge (a back bond)", "r²SCAN+rVV10": 0.12, "HSE06-D3(BJ)": 0.02, "rev-vdW-DF2": 0.05, "RPBE": 0.67, "ωB97M-V on a cluster": 0.1}, {"member": "to *GeH (a dimer bond)", "r²SCAN+rVV10": -0.21, "HSE06-D3(BJ)": -0.42, "rev-vdW-DF2": -0.26, "RPBE": 0.62}], "agreement": {"margin": 0.03, "all methods but RPBE and ωB97M-V on a cluster": {"on_each_member's_sign": {"agree": 1, "disagree": 0, "too_close_to_tell": 1}, "on_each_pair's_order": {"agree": 1, "disagree": 0}}, "all methods": {"on_each_member's_sign": {"agree": 0, "disagree": 1, "too_close_to_tell": 1}, "on_each_pair's_order": {"agree": 1, "disagree": 0}}, "HSE06-D3(BJ) against r²SCAN+rVV10": {"on_each_member's_sign": {"agree": 1, "disagree": 0, "too_close_to_tell": 1}, "on_each_pair's_order": {"agree": 1, "disagree": 0}, "mean_difference": -0.155, "mean_absolute_difference_as_percent_of_the_mean_size": 93.9, "mean_absolute_difference_in_changes_between_members_as_percent_of_their_mean_size": 33.3}, "rev-vdW-DF2 against r²SCAN+rVV10": {"on_each_member's_sign": {"agree": 2, "disagree": 0}, "on_each_pair's_order": {"agree": 1, "disagree": 0}, "mean_difference": -0.06, "mean_absolute_difference_as_percent_of_the_mean_size": 36.4, "mean_absolute_difference_in_changes_between_members_as_percent_of_their_mean_size": 6.1}, "RPBE against r²SCAN+rVV10": {"on_each_member's_sign": {"agree": 1, "disagree": 1}, "on_each_pair's_order": {"agree": 1, "disagree": 0}, "mean_difference": 0.69, "mean_absolute_difference_as_percent_of_the_mean_size": 418.2, "mean_absolute_difference_in_changes_between_members_as_percent_of_their_mean_size": 84.8}}}]}